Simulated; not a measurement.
{"formula": "Tl2PmTbSe4", "space_group": "P2/m", "property": "band gap", "method": {"name": "HSE06, without phonons or spin–orbit coupling, but for the values that name the coupling", "program": "our DFT code", "known_error": "In our tests on six semiconductors with 4f electrons in the core, HSE06's gap was narrower than the measured one, mostly an edge of absorption, by 0.35 eV on average and by up to 0.6."}, "notes": ["Real 4f levels can lie within the gap, and absorb light below it.", "Coordinates of k are in the reciprocal axes of the conventional cell.", "The remaining notes are on the crystal's structure and ground state.", "Pm and Tb are calculated as trivalent, with their 4f electrons held in the core, so those moments and levels are left out. Their PAW files are pslibrary's, regenerated with an added f projector that was set by agreement with VASP.", "The ground state's values with spin–orbit coupling are our DFT code's without it, plus the changes that VASP finds in r²SCAN, since our DFT code can't add it with our PAW files that hold 4f electrons in the core."], "structure": {"cell": {"a": 7.27, "b": 4.196, "c": 8.055, "beta": 107.49}, "sites": [["Tl", "1a", 0, 0, 0], ["Tl", "1e", 0.5, 0.5, 0], ["Pm", "1f", 0, 0.5, 0.5], ["Tb", "1g", 0.5, 0, 0.5], ["Se", "2m", 0.2421, 0, 0.7107], ["Se", "2n", 0.2691, 0.5, 0.2918]], "relaxed_in": "r²SCAN+rVV10", "starting_structure": "a calculated one from the Alexandria database"}, "values": {"band_gap_eV": 1.62, "gap_type": "indirect", "valence_top_at": "zone-boundary point k = (0, 0, 0.5)", "conduction_bottom_at": "zone-boundary point k = (0.5, 0.5, −0.5)", "least_direct_gap_eV": 1.75, "least_direct_gap_at": "zone-boundary point k = (0, 0, 0.5)", "band_gap_with_spin_orbit_eV": 1.58, "least_direct_gap_with_spin_orbit_eV": 1.71}, "ground_state": {"method": "r²SCAN+rVV10", "program": "our DFT code", "energy_above_hull_meV_per_atom": 2, "band_gap_eV": 1.31, "band_gap_with_spin_orbit_eV": 1.27, "magnetic_order_without_4f_moments": "none"}, "notes_on_the_results": {"notes": ["The gap with spin–orbit coupling is HSE06's, less the 0.04 eV that the coupling takes from the gap in VASP's r²SCAN on this structure. That is only an estimate. The least direct gap with it is estimated in the same way. The coupling can't be added in our DFT code, since our PAW files with 4f electrons in the core are only scalar-relativistic."]}, "run_times": {"this_property": ["Our DFT code, HSE06 single point with band energies (8 atoms, 72 k-points, bands at 5 k-points): 1.9 min on 16 vCPUs (AMD EPYC)."]}}